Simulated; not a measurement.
{"formula": "GdCo2In", "space_group": "Pmma", "property": "altermagnetism and spin splitting", "method": {"name": "r²SCAN", "program": "dft", "known_error": "Its classing of a given order agreed with a second analysis for all 137 antiferromagnets in our tests, so it is as sure as the calculated order and structure."}, "notes": ["The remaining notes are on the crystal's structure and ground state.", "r²SCAN puts the magnetic metals Cr, Fe and Co too low in energy beside many of their compounds, so one that has been made can seem unstable, most of all where that element is among its competing phases.", "r²SCAN can give a metal moments that are too large, or that the real one lacks, and can choose the wrong order."], "values": {"is_altermagnet": false, "largest_spin_moment_within_a_sphere_μB": 7.15, "best_other_order_less_best_altermagnet_meV_per_magnetic_atom": -180}, "structure": {"cell": {"a": 5.023, "b": 4, "c": 7.334}, "sites": [["Gd", "2e", 0.25, 0, 0.2902], ["Co", "2b", 0, 0.5, 0], ["Co", "2e", 0.25, 0, 0.9185], ["In", "2f", 0.25, 0.5, 0.6503]], "relaxed_in": "r²SCAN", "starting_structure": "a calculated one from the Open Quantum Materials Database"}, "ground_state": {"method": "r²SCAN", "program": "dft", "energy_above_hull_meV_per_atom": 38, "magnetic_order": "antiferromagnetic"}, "notes_on_the_results": {"notes": ["In the calculated order, Co spins are parallel out to 6.62 Å, and opposed in all of the Co2–Co2 pairs at 6.63 Å and in none of the Co1–Co2 pairs at 7.11 Å. In the calculated order, Gd spins are opposed in all of the Gd–Gd pairs at 3.97 Å and in none at 4.00 Å. An element's sites are numbered as they come in the structure. The real crystal's pattern can be another.", "It isn't an altermagnet, since a translation takes one spin's atoms to the other's, which makes the two spins' bands the same at every k-point. Of the orders that were searched, the best altermagnet lies 180 meV per Gd or Co atom higher. That compares the best order of each sort on the structure and k-points of the search's rougher runs, and so leaves out what each gains by relaxing."]}}